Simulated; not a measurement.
{"what": "The least recoil energy that knocks Cl off a surface, as in sputtering and in the ion step of plasma atomic layer etching", "surface": "bare Al(100), then modified (added Cl: 12 in the cell, or 9.4 per nm²)", "kick": "It's given to the Cl atom, along the outward normal.", "series": "Other records change the material, its ending, the modifier, its coverage, the kicked atoms or the angle.", "method": "Born–Oppenheimer molecular dynamics in plane-wave PAW DFT, with r²SCAN in VASP, a cutoff of 400 eV and no dipole correction. It has a shifted 2×2 mesh, Gaussian smearing of 0.2 eV, whose free energy it follows, and the PAW files Al and Cl.", "search": "The kicked atoms are given one common velocity, and the rest start still, at 0 K. Velocity Verlet moves them on VASP's forces, with no thermostat and a time step that keeps each move under about 0.1 Å. As bonds stretch, the electrons are solved again from spin-polarised starts, and a lower state is taken. A trial near the threshold then goes back to about where that state became the lower. The energy that it still gains is added to the outward motion of the kicked atoms and their ligands. A trial ends once the leading atom has turned back, or has come clear, with whatever it carries, by 2.5 Å more than the covalent radii's sum and at least 4 Å, or by 0.8 Å less once it's over the whole slab and pulled by under 0.2 eV/Å. One that does neither in 1.6 ps or 700 steps, or that nears the slab's next image, counts as not leaving. One that is clear counts as leaving if it has energy to spare. That is its kinetic energy along the normal, less the binding that remains and the numerical drift of the total energy, of which a hot molecule, or one with atoms that weren't kicked, is charged only its rise's share. The binding comes from the slab and the fragment calculated apart, each neutral and as it stands. Kicks are tried until one that takes it off and one that doesn't lie within 6%. That assumes that a stronger kick never does less, which can fail where the atom runs into others or can take them with it. Where that seemed likely, a weaker kick was tried too.", "limits": "This is one site and one direction, and counts only the first flight. What leaves is taken to be neutral, and the electrons stay in their lowest state that was found. Their total spin is free to change, which a real flight may be too quick for, and would then cost more. There are no vibrations, which would spread the threshold, and no spin–orbit coupling, which would lower it for a heavy open-shell atom. It isn't the ion energy at which sputtering begins, since an ion passes on only part of its energy, and that has to be turned outwards.", "check_against_measurements": "Three thresholds in r²SCAN were checked against electron-beam damage. A threshold's largest part is the energy to free an atom, which was checked by 24 elements' cohesive energies, without zero-point or spin–orbit terms. In r²SCAN those are a mean of 0.36 eV (6%) off, and the differences between elements 0.51 eV (25%), of which 94% have the right sign. The three thresholds meet the marks that were set beforehand, but those differences miss theirs, of 20%, so a comparison between elemental solids is rough. Its bonds to other elements weren't checked.", "slab": "Al₈₀Cl₁₂, over 127 Å². The slab was cut from the bulk crystal, with 5 atomic layers. The lowest 2 are held at the bulk's places. The modified layer is the lowest, in r²SCAN+rVV10 in our DFT code, of those that learned potentials proposed after 17,120 trial structures. A plasma leaves a layer that is less ordered, and often thicker. Its lattice is r²SCAN+rVV10's, from our DFT code. Its free atoms were relaxed in r²SCAN in VASP, to a largest force of 0.04 eV/Å.", "threshold_in_r²SCAN": {"eV": 6.38, "between_eV": [6.216, 6.558], "found": "where the spare energy vanishes, by interpolation", "the_Cl_leaves_just_above_it_as": "Cl", "ratio_to_the_frozen_removal_energy": 1.28}, "the_kicked_atoms": {"about": "In r²SCAN, before the kick. Bonds are judged by distance, up to 1.25 times the covalent radii's sum, but none is counted between a compound's cations, and only one for an H on a non-metal. Bader's charges scatter by about 0.1 e between like atoms.", "kicked_mass_Da": 35.5, "depth_of_the_Cl_under_the_highest_atom_Å": 0.0, "bonds_to_the_rest_Å": {"Cl–Al": [2.07]}, "Bader_charges_e": {"the_kicked_Cl": -0.78, "mean_of_the_atoms_that_hold_it": {"Al": 2.37}}}, "frozen_removal_energy": {"about": "The energy to take the kicked atoms far away with every atom frozen, theirs and the slab's, as single points on the r²SCAN structure. The slab and the free atoms are each neutral, and each the lowest that a few starting spins led to. The other methods start from r²SCAN's electronic states, and only rVV10 has long-range dispersion. Nothing relaxes, so it's more than a desorption energy.", "eV": {"r²SCAN": 4.98, "r²SCAN+rVV10": 5.05, "PBEsol": 5.09, "RPBE": 4.65}, "the_methods": "agree that it costs energy", "spread_eV": 0.44, "spread_%_of_r²SCAN's": 8.8, "moments_in_r²SCAN_μB": {"free Cl": 1, "the slab that is left": 0.8}, "note": "The slab that is left has 0.8 μB in PBEsol and 0.8 μB in RPBE."}, "trials_in_r²SCAN": [{"kick_eV": 5.3, "outcome": "Cl₃Al comes clear, but would fall back", "after_fs": 1219, "steps_calculated": 351, "highest_rise_Å": 4.02, "spare_eV": -0.04, "drift_of_the_total_energy_%_of_the_kick": 6.5}, {"kick_eV": 5.591, "outcome": "Cl₃Al comes clear, but would fall back", "after_fs": 1379, "steps_calculated": 425, "highest_rise_Å": 3.58, "binding_that_remains_eV": 0.05, "spare_eV": -0.06, "drift_of_the_total_energy_%_of_the_kick": 7.5}, {"kick_eV": 5.899, "outcome": "the Cl turned back", "after_fs": 989, "steps_calculated": 311, "highest_rise_Å": 3.28, "gained_by_changes_of_spin_state_eV": 0.04, "drift_of_the_total_energy_%_of_the_kick": 3.4}, {"kick_eV": 6.216, "outcome": "Cl comes clear, but would fall back", "after_fs": 638, "steps_calculated": 176, "highest_rise_Å": 5.29, "kinetic_energy_along_the_normal_eV": 0.16, "binding_that_remains_eV": 0.39, "spare_eV": -0.08, "drift_of_the_total_energy_%_of_the_kick": -2.4}, {"kick_eV": 6.558, "outcome": "Cl leaves", "after_fs": 117, "steps_calculated": 43, "highest_rise_Å": 3.6, "kinetic_energy_along_the_normal_eV": 0.56, "binding_that_remains_eV": 0.47, "spare_eV": 0.08, "gained_by_changes_of_spin_state_eV": 0.02, "drift_of_the_total_energy_%_of_the_kick": 0.2}, {"kick_eV": 7.266, "outcome": "Cl leaves", "after_fs": 81, "steps_calculated": 38, "highest_rise_Å": 3.34, "kinetic_energy_along_the_normal_eV": 1.66, "binding_that_remains_eV": 0.52, "spare_eV": 1.14, "gained_by_changes_of_spin_state_eV": 0.02, "drift_of_the_total_energy_%_of_the_kick": -0.1}], "the_slowest_flight_that_left": {"about": "In r²SCAN, after the kick of 6.558 eV. The rise, the kinetic energy and the pull are along the normal, for the centre of mass of the kicked atoms with any ligands that hung on them, less any that have broken away. Their moment is that within the PAW spheres, which hold only part of it.", "columns": ["fs", "rise_Å", "kinetic_energy_eV", "the_cell's_potential_energy_eV", "pull_back_eV_per_Å", "moment_μB"], "rows": [[9.06, 0.52, 5.51, 1.0, 2.97, 0.0], [19.58, 1.06, 3.95, 2.3, 2.76, 0.0], [32.13, 1.58, 2.64, 3.35, 2.22, 0.0], [44.73, 2.02, 1.78, 4.08, 1.76, 0.0], [63.22, 2.52, 1.11, 4.75, 0.99, 0.3], [85.54, 3.02, 0.75, 5.04, 0.53, 0.39], [112.81, 3.53, 0.58, 4.99, 0.22, 0.43]], "hardest_pull_eV_per_Å": 3.0, "at_a_rise_of_Å": 0.7, "as_Cl_comes_clear": {"angle_from_the_normal_deg": 26, "kinetic_energy_of_its_sideways_motion_eV": 0.13, "kinetic_energy_of_the_slab_eV": 0.9, "largest_move_of_an_atom_of_the_slab_Å": 0.87}}, "least_energy_of_a_particle_that_could_give_the_kick": {"about": "By the kinematics of one elastic head-on collision, from the r²SCAN threshold. They hold only for one direct hit from behind the atom, as by an electron that has crossed a thin foil, and aren't thresholds for a plasma's ions.", "an_ion_eV": {"He": 17.5, "Ne": 6.9, "Ar": 6.41, "Kr": 7.64, "Xe": 9.53}, "an_electron_keV": 94.4}, "tests_of_the_method": {"The frozen removal energy in r²SCAN on a Γ-centred 3×3 mesh": {"eV": 4.95, "difference_eV": -0.03, "difference_%": -0.6}, "The whole search in PBEsol, on the slab relaxed in it at the same lattice": {"eV": 6.41, "difference_eV": 0.03, "difference_%": 0.5, "between_eV": [6.201, 6.542]}}, "structure": {"about": "In Å, with atoms counted from 0.", "cell": [[11.281, 0.0, 0.0], [0.0, 11.281, 0.0], [0.0, 0.0, 27.1]], "symbols": ["Al", "Al", "Al", "Al", "Al", "Al", "Al", "Al", "Al", "Al", "Al", "Al", "Al", "Al", "Al", "Al", "Al", "Al", "Al", "Al", "Al", "Al", "Al", "Al", "Al", "Al", "Al", "Al", "Al", "Al", "Al", "Al", "Al", "Al", "Al", "Al", "Al", "Al", "Al", "Al", "Al", "Al", "Al", "Al", "Al", "Al", "Al", "Al", "Al", "Al", "Al", "Al", "Al", "Al", "Al", "Al", "Al", "Al", "Al", "Al", "Al", "Al", "Al", "Al", "Al", "Al", "Al", "Al", "Al", "Al", "Al", "Al", "Al", "Al", "Al", "Al", "Al", "Al", "Al", "Al", "Cl", "Cl", "Cl", "Cl", "Cl", "Cl", "Cl", "Cl", "Cl", "Cl", "Cl", "Cl"], "positions": [[1.41, 1.41, 2.0], [1.41, 4.23, 2.0], [1.41, 7.051, 2.0], [1.41, 9.871, 2.0], [4.23, 1.41, 2.0], [4.23, 4.23, 2.0], [4.23, 7.051, 2.0], [4.23, 9.871, 2.0], [7.051, 1.41, 2.0], [7.051, 4.23, 2.0], [7.051, 7.051, 2.0], [7.051, 9.871, 2.0], [9.871, 1.41, 2.0], [9.871, 4.23, 2.0], [9.871, 7.051, 2.0], [9.871, 9.871, 2.0], [2.82, 2.82, 3.994], [2.82, 5.64, 3.994], [2.82, 8.461, 3.994], [2.82, 0.0, 3.994], [5.64, 2.82, 3.994], [5.64, 5.64, 3.994], [5.64, 8.461, 3.994], [5.64, 0.0, 3.994], [8.461, 2.82, 3.994], [8.461, 5.64, 3.994], [8.461, 8.461, 3.994], [8.461, 0.0, 3.994], [0.0, 2.82, 3.994], [0.0, 5.64, 3.994], [0.0, 8.461, 3.994], [0.0, 0.0, 3.994], [4.218, 4.249, 6.099], [4.232, 7.073, 6.079], [4.216, 9.876, 6.102], [4.215, 1.427, 6.073], [7.045, 4.272, 6.091], [7.049, 7.033, 6.04], [7.066, 9.856, 6.058], [7.037, 1.436, 6.073], [9.861, 4.249, 6.03], [9.882, 7.061, 6.056], [9.899, 9.855, 6.092], [9.886, 1.398, 6.059], [1.414, 4.261, 6.067], [1.421, 7.041, 6.077], [1.412, 9.863, 6.112], [1.419, 1.4, 6.085], [5.652, 5.637, 8.19], [5.644, 8.405, 8.119], [5.685, 0.021, 8.037], [5.635, 2.901, 8.177], [8.5, 5.654, 8.035], [8.437, 8.437, 8.055], [8.452, -0.001, 8.067], [8.465, 2.85, 8.081], [-0.015, 5.675, 8.139], [0.035, 8.447, 8.202], [0.01, -0.014, 8.175], [-0.048, 2.847, 7.991], [2.822, 5.65, 8.155], [2.826, 8.451, 8.156], [2.775, 0.014, 8.133], [2.826, 2.844, 8.109], [7.069, 7.044, 10.124], [7.0, 9.828, 10.076], [8.467, -0.025, 11.783], [7.222, 4.249, 10.148], [9.79, 7.004, 10.172], [9.806, 9.834, 10.012], [9.838, 1.449, 10.041], [9.945, 4.211, 10.096], [0.556, 5.546, 13.338], [3.479, 11.832, 12.271], [1.327, 1.534, 10.084], [1.386, 4.205, 10.004], [6.287, 5.784, 13.538], [4.275, 9.907, 9.952], [7.04, 1.402, 10.046], [4.249, 1.407, 9.969], [11.187, 7.326, 12.205], [4.924, 5.426, 15.063], [8.519, 0.019, 13.874], [-0.86, 3.987, 13.265], [2.304, 4.88, 12.08], [1.284, 12.196, 12.431], [1.25, 6.166, 15.189], [6.644, 3.859, 12.479], [8.081, 6.783, 13.939], [5.323, 6.894, 11.888], [3.369, 9.565, 12.062], [4.467, 12.332, 14.038]], "held_atoms": [0, 1, 2, 3, 4, 5, 6, 7, 8, 9, 10, 11, 12, 13, 14, 15, 16, 17, 18, 19, 20, 21, 22, 23, 24, 25, 26, 27, 28, 29, 30, 31], "kicked_atoms": [86], "direction_of_the_kick": [0, 0, 1], "moves_of_over_0.2_Å_by_the_end_of_the_trial_at_6.558_eV": {"Al 72": [0.18, 0.12, 0.8], "Al 75": [0.09, 0.17, 0.48], "Cl 80": [0.19, 0.11, 0.84], "Cl 83": [0.16, 0.11, 0.67], "Cl 84": [0.0, 0.02, 0.39], "Cl 86": [-0.6, -0.53, 3.6]}}, "run_times": ["r²SCAN relaxation in VASP (92 atoms): 2,292 s on 32 vCPUs (AMD EPYC).", "single point in VASP (r²SCAN), 10 runs (87 to 92 atoms): 444 to 1,735 s each on 32 vCPUs (AMD EPYC, Intel Xeon).", "single points of a free atom or molecule in VASP, in several spin states (r²SCAN), 4 runs (1 to 5 atoms): 31 to 92 s each on 16 vCPUs (AMD EPYC).", "a leg of a r²SCAN trajectory in VASP, 28 runs (92 atoms): 1,365 to 17,788 s each on 32 vCPUs (AMD EPYC, Intel Xeon).", "PBEsol relaxation in VASP (92 atoms): 910 s on 32 vCPUs (AMD EPYC).", "a leg of a PBEsol trajectory in VASP, 2 runs (92 atoms): 3,069 to 3,469 s each on 32 vCPUs (AMD EPYC).", "single point in VASP (PBEsol), 2 runs (91 atoms): 620 to 865 s each on 32 vCPUs (AMD EPYC, Intel Xeon).", "single points of a free atom or molecule in VASP, in several spin states (PBEsol) (1 atoms): 23 s on 16 vCPUs (Intel Xeon).", "single points in VASP (r²SCAN, r²SCAN+rVV10, PBEsol, RPBE), 2 runs (91 to 92 atoms): 323 to 1,384 s each on 32 vCPUs (AMD EPYC).", "single points of a free atom or molecule in VASP, in several spin states (r²SCAN, r²SCAN+rVV10, PBEsol, RPBE) (1 atoms): 41 s on 16 vCPUs (AMD EPYC).", "r²SCAN single point in VASP, with Bader's charges by critic2 (92 atoms): 296 s on 32 vCPUs (AMD EPYC)."]}